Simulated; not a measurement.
{"fragment": "SiH3Cl", "formula": "SiH3Cl", "covered_by": "CO*, 9 in the cell, or 7.8 a nm²", "face": "NiSi₂(111)", "about": "Part of a network of reactions for the thermal atomic layer deposition of NiSi2 on itself. The slab was cut from the crystal at rev-vdW-DF2's lattice (a = 5.437 Å), and is 10.9 Å thick, with its lowest 50% of atoms held and Si outermost. In rev-vdW-DF2 it had the lowest surface energy of 18 endings of 9 low-index faces that aren't polar, each in its smallest cell, at chemical potentials midway between those of the film's equilibria with its two neighbouring solids. In rev-vdW-DF2's tests of this slab with Cl, CO and an adatom, a finer k-mesh than the energies' moved an energy of adsorption by up to 0.02 eV (2.5%), a wider cell (where the site was the same) by 0.009 eV (1.1%), and more held layers by 0.01 eV (1.2%), where the percentages are of those energies' mean size.", "method": "Plane-wave PAW DFT in our DFT code. rev-vdW-DF2 made the structures and vibrations, from starts that learned potentials proposed, and r²SCAN+rVV10, optB88-vdW and RPBE are single points on those structures. optB88-vdW is close kin to rev-vdW-DF2, so their agreement shows little. RPBE has no dispersion, so it binds large fragments too weakly, to the slab and to each other. A star marks what is adsorbed. Energies are electronic, with no zero-point energy unless they say so. PET-MAD ran with D3 dispersion. The slab is Ni36Si72, with its lowest 54 atoms held, in a cell of 1.15 nm² by 30 Å, with a dipole correction. Its k-mesh is 2×2 shifted for structures and 3×3 shifted for energies, which are extrapolated from a Gaussian smearing of 0.2 eV. Each energy had a search for lower electronic states. rev-vdW-DF2's also tested for a magnet, and the other methods have spin only where it found one. In a bond or a structure the slab's atoms are marked (s) and the layer's (l), and z is from the slab's highest atom under the layer alone. Atoms count as bonded within 1.22 times the sum of their covalent radii plus 0.1 Å, and hollows of different stacking aren't told apart. Wavenumbers are with the slab held still, so by the reduced mass the stretch of a bond to one of its atoms is too low, by up to about half where that atom is much the lighter. The layer is held still too, so the stretch of a heavy atom's bond to one of its light atoms can be several times too low. The layer's copies are spectators, and whatever the equation names is added to them. Every structure has that same count, which stay whole on the slab but are arranged anew, and its energy is taken against the layer alone, as its own search arranged it, which needn't be the lowest way. What is added can squeeze the spectators into the rest of a small cell, which can cost more than on a wide face at this coverage. Only a metal atom that is added, bare or in a complex, may bond to spectators, and not if one of its ligands is their like. Any other bond to one counts as another species, and so as another step. Whether such a layer would form, or last at a process's temperature, isn't tested here.", "the_layer_alone_in_rev-vdW-DF2": {"copies_by_their_bonds": {"C to 1 Si": 5, "C to 1 Ni and 1 Si": 4}}, "known_errors": ["Against 9 binding energies of H, O and small molecules on Ru, Rh and Ir, derived from measurements, the mean absolute error was 0.33 eV (29% of the mean size) in rev-vdW-DF2, 0.49 (43%) in r²SCAN+rVV10, 0.33 (29%) in optB88-vdW and 0.29 (25%) in RPBE. In rev-vdW-DF2, all of them were too strong. RPBE's error is mostly that of NH₃ and two alkanes, which it binds too weakly or not at all. In rev-vdW-DF2, 7 differences between them of over 0.2 eV (0.61 on average) were 25% off, and 100% had the right sign. So rev-vdW-DF2 missed our pass mark (0.2 eV and 25%, with differences under 50% off and 85% right in sign). Trends between faces are barely tested. No measured case had a halogen, a precursor or a large ligand, or was on Mo or a compound.", "That check is of clean faces. Among spectators only two values were checked, water's binding among O on Ru and CO's barrier to burning among O on Rh (with 0.44 of a layer, against the measured 0.5), and the mean absolute error was 0.18 eV (20% of the mean size) in rev-vdW-DF2, 0.33 (37%) in r²SCAN+rVV10, 0.18 (21%) in optB88-vdW and 0.27 (30%) in RPBE. These are too few for a pass.", "A lower arrangement may exist. A fragment that is no step's reactant has seldom had such a start.", "Of 161 random states and tops on covered faces, a search twice as long from another seed found one lower by over 0.1 eV for 29 (18%), by 1.12 eV at most, and only a higher one for 25. It found one for 1 of the 2 that had none.", "In 14 random cases with no spin in the narrower cells, VASP's r²SCAN+rVV10 gave the saddles' heights over their two ends within 0.008 eV of this program's on average (1.0% of their mean size), and 0.04 eV at worst."], "search": "The learned potential PET-MAD relaxed 112 starts, and then 96 changes to the lowest. The starts brought the free molecule down onto the layer or into a hole in it, or took its poses from the clean face, so a lower form may lie behind a barrier. Some were set aside, as two spectators came within bonding distance (22 starts); a spectator rose out of contact with the slab (2 starts). Another learned potential relaxed the lowest again. DFT relaxed 5 of the proposed structures.", "reaction": "SiH3Cl(g) → SiH3Cl*", "its_energy_eV": {"covered": {"rev-vdW-DF2": -0.38, "r²SCAN+rVV10": -0.4, "optB88-vdW": -0.49, "RPBE": 0.23, "range": "0.72 eV, 192% of their mean size (0.11 eV without RPBE)", "signs": "differ, but only by RPBE's"}, "clean": {"rev-vdW-DF2": -0.29, "r²SCAN+rVV10": -0.3, "optB88-vdW": -0.36, "RPBE": 0.15}}, "rise_from_the_clean_face_eV": {"rev-vdW-DF2": -0.09, "r²SCAN+rVV10": -0.1, "optB88-vdW": -0.13, "RPBE": 0.08, "range": "0.21 eV, of values near zero (0.04 eV without RPBE)", "signs": "differ, but only by RPBE's"}, "in_rev-vdW-DF2": {"bonded": "no bond to the slab", "bonded_on_the_clean_face": "no bond to the slab", "bonds_to_the_slab_Å": "none, and the nearest contact is 3.05 Å", "own_bonds_Å": {"Si1–H2": 1.48, "Si1–H3": 1.49, "Si1–H4": 1.49, "Si1–Cl5": 2.08}, "bader_charge_e": 0.04, "bader_charges_e": {"Si1": 2.68, "H2": -0.64, "H3": -0.65, "H4": -0.63, "Cl5": -0.72}, "work_function_eV": {"the_layer_alone": 5.33, "with_it": 5.1}, "wavenumbers_cm-1": "38 44 56 66 101 142 503 627 634 893 912 920 2177 2194 2205", "to_the_nearest_spectators_Å": ["H3–O(l) 2.89", "Cl5–O(l) 3.17", "Si1–C(l) 3.48"], "structure_Å": "Si1 0.00 0.00 3.75; H2 0.54 -0.05 5.13; H3 1.09 0.20 2.76; H4 -0.80 -1.21 3.42; Cl5 -1.25 1.66 3.63; O(l) 3.90 -0.49 2.58; O(l) -2.97 3.60 1.80; C(l) -1.48 0.08 0.60"}, "doubts": ["Some of these results are doubtful; see the notes after them."], "notes_on_the_results": {"doubts": ["SiH3Cl*, with the layer, moves an atom of the slab by about 1.38 Å, so it doesn't simply lie on the face as that was cut.", "In rev-vdW-DF2 2 of 5 starts of SiH3Cl* didn't stay as they were. The lowest of those bonded to a spectator, or changed or pushed off one, 0.63 eV below the given state, which may be short-lived.", "The layer itself may not last. In rev-vdW-DF2 a structure of it in which two copies came within bonding distance lay 0.56 eV lower, and was set aside."]}, "run_times": ["a search for a fragment's layers with the learned potential PET-MAD (144 atoms): 4,482 s on 16 vCPUs (AMD EPYC).", "anneals by molecular dynamics, and relaxations with a learned potential, and not DFT (126 atoms): 130 s on one shared H100.", "relaxations with a learned potential, and not DFT, 2 runs (126 to 131 atoms): 2 s each on one shared H100.", "rev-vdW-DF2 relaxation of a slab in our DFT code, 10 runs (126 to 131 atoms): 280 to 602 s each on 16 vCPUs (AMD EPYC, Intel Xeon).", "rev-vdW-DF2 single point on a slab in our DFT code, with a search for lower electronic states, 6 runs (126 to 131 atoms): 54 to 1,039 s each on 16 vCPUs (AMD EPYC, Intel Xeon).", "a search for a fragment's poses with the learned potential PET-MAD (113 atoms): 447 s on 16 vCPUs (AMD EPYC).", "a search for a fragment's poses among spectators with the learned potential PET-MAD (131 atoms): 1,028 s on 16 vCPUs (Intel Xeon).", "r²SCAN+rVV10 single point on a slab in our DFT code, with a search for lower electronic states, 3 runs (126 to 131 atoms): 183 to 353 s each on 16 vCPUs (AMD EPYC, Intel Xeon).", "optB88-vdW single point on a slab in our DFT code, with a search for lower electronic states, 3 runs (126 to 131 atoms): 76 to 225 s each on 16 vCPUs (AMD EPYC, Intel Xeon).", "RPBE single point on a slab in our DFT code, with a search for lower electronic states, 3 runs (126 to 131 atoms): 75 to 139 s each on 16 vCPUs (AMD EPYC, Intel Xeon).", "rev-vdW-DF2 force constants of an adsorbate by finite differences in our DFT code (131 atoms): 526 s on 16 vCPUs (AMD EPYC)."]}